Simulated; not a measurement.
{"formula": "Rb3SbSe4", "space_group": "I-43m", "property": "relaxed structure and formation energy", "method": {"name": "r²SCAN+rVV10", "program": "dft"}, "notes": ["A learned potential took the relaxation's first steps, and DFT finished it. No distortion of lower symmetry was looked for, except any that an order of spins or orbitals brings, so the crystal may be unstable against one.", "The values with spin–orbit coupling rest on a further run, with no atom moved. All the others leave it out.", "The hull is built from a list of measured and predicted phases of these elements, in the same method. Most of those were relaxed by a learned potential and then loosely by DFT, which in a few left the potential's cell as it was.", "The formation energy is relative to bcc Rb, rhombohedral Sb and trigonal Se.", "The gap in r²SCAN+rVV10 is typically 20 to 30% too narrow, by our tests."], "values": {"formation_energy_eV_per_atom": -1.021, "energy_above_hull_meV_per_atom": 11, "cohesive_energy_eV_per_atom": 3.03, "band_gap_eV": 1.91, "gap_is_direct": true, "least_direct_gap_eV": 1.91, "density_g_per_cm3": 4.15, "volume_Å3_per_atom": 34.71, "magnetic_order": "none", "formation_energy_with_spin_orbit_eV_per_atom": -1.02, "band_gap_with_spin_orbit_eV": 1.86, "least_direct_gap_with_spin_orbit_eV": 1.86, "dimensions_of_bonding": 3, "is_polar": false, "nearest_neighbours_Å": {"Sb–Se": 2.51, "Rb–Se": 3.36}, "neighbours": {"Rb": "8 Se (4 at 3.36 and 4 at 4.03 Å) [RbSe₈ triangular dodecahedron]", "Sb": "4 Se at 2.51 Å [SbSe₄ tetrahedron]", "Se": "1 Sb at 2.51 Å and 6 Rb (3 at 3.36 and 3 at 4.03 Å)"}, "lowest_mixture_of_other_formulas": [{"formula": "Rb3SbSe3", "space_group": "P2_13", "share_of_atoms": 0.438, "formation_energy_eV_per_atom": -1.128, "structure_is_from": "the Materials Project"}, {"formula": "Rb2Se3", "space_group": "Cmc2_1", "share_of_atoms": 0.312, "formation_energy_eV_per_atom": -0.967, "structure_is_from": "the Materials Project"}, {"formula": "RbSbSe2", "space_group": "P-1", "share_of_atoms": 0.25, "formation_energy_eV_per_atom": -0.819, "structure_is_from": "the Materials Project"}], "energy_above_that_mixture_meV_per_atom": -21}, "structure": {"cell": {"a": 8.22}, "sites": [["Rb", "6b", 0, 0.5, 0.5], ["Sb", "2a", 0, 0, 0], ["Se", "8c", 0.1761, 0.1761, 0.1761]], "relaxed_in": "r²SCAN+rVV10", "before_relaxation": {"source": "a calculated one from the Alexandria database", "space_group": "I-43m", "cell": {"a": 8.46}, "sites": [["Rb", "6b", 0, 0.5, 0.5], ["Sb", "2a", 0, 0, 0], ["Se", "8c", 0.1728, 0.1728, 0.1728]]}}, "notes_on_the_results": {"notes": ["The crystal lies 11 meV per atom above another structure of this formula, one from the Materials Project in space group Pnma. That structure has a formation energy of −1.032 eV per atom and 35.6 Å³ per atom, and is listed with 32 atoms in its primitive cell. On its own mesh of k-points, that structure's gap is 1.8 eV in r²SCAN+rVV10. The Materials Project or the COD lists a sample in that space group.", "The relaxed crystal is itself among the listed phases, one built by analogy with a form of Na₃SbSe₄.", "No moments survive from a start with parallel spins.", "The band gap is direct, at H."], "on_the_method": {"known_error": "On compounds with a large volume per atom in our tests, it missed measured formation enthalpies by 0.06 eV per atom and volumes by 1.7% on average. Its competing phases and elements may have used any of our builds. Put on one zero, their energies agreed within 0.13 meV per atom in nine of ten, but about one magnetic run in fifty ended in another state."}}, "run_times": {"relaxation_and_ground_state": ["The learned potential PET-MAD, first guess at the structure, which DFT may not use (8 atoms): 13 s on 4 vCPUs (AMD EPYC).", "r²SCAN+rVV10 single point, 3 runs (8 atoms): from 8 s (3×3×3 k-mesh) to 22 s (32 k-points, spin-polarised) on 4 vCPUs (Intel Xeon), summing to 49 s.", "r²SCAN+rVV10 relaxation (8 atoms, 32 k-points, 5 steps): 17 s on 4 vCPUs (Intel Xeon).", "r²SCAN+rVV10 single point with band energies, 2 runs (8 atoms, 32 k-points): 10 s (bands at 2 k-points) and 16 s (bands at 19 k-points) on 4 vCPUs (Intel Xeon).", "r²SCAN+rVV10+SOC single point with band energies (8 atoms, 3×3×3 k-mesh, bands at 6 k-points): 21 s on 4 vCPUs (Intel Xeon).", "Together these used 8.4 vCPU-minutes."]}}